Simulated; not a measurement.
{"formula": "YScAg2", "space_group": "Fm-3m", "property": "orbital make-up of the electronic states", "method": {"name": "r²SCAN, with Löwdin's projections of the states", "program": "our DFT code", "known_error": "In our tests on 61 crystals, our DFT code and VASP agreed within 0.05 eV on a centre and 1 point on a share nine times in ten, but another choice of orbitals often changes a share by 10 to 60% of itself, and typically moves a centre by 0.1 eV, or by 0.3 for an early metal's d and 0.7 for a metal's p."}, "notes": ["Our DFT code projects the states on free atoms' orbitals, made orthogonal by Löwdin's method, and our own script averages over energy, so counts and shares are approximate.", "A shell's centre is the mean energy of the middle 80% of its filled states, over all its element's atoms, and its marks are the means around their 10% and 90% points. Its count includes its share of the bonds, so a formally empty shell has one too.", "Energies are from the Fermi level, and states are counted down to −12 eV, or −17 for Y 4d and Sc 3d. A shell may have gaps between its marks, so its centre is a mean and needn't be a level. Weight in a distant band can pull a mark far out, and the centre too.", "Densities of states are of both spins, and are converged to about 5%, except beside narrow peaks and in dips. Those at the Fermi level are averaged over about 0.1 eV, so beside a steep edge they take in its tail.", "The rest of the states lies in shells that aren't named, such as most elements' outer s, or in no orbital, as between the atoms. Most metals' empty p shells aren't projected on, so their neighbours' counts and shares take in part of that weight.", "The d shells of Y and Sc are wide enough to take in part of the neighbours' states, so their weight in the filled states and at the Fermi level can be too high."], "caution": "The crystal's structure or ground state is in some doubt; see the notes after the results.", "structure": {"cell": {"a": 7.053}, "sites": [["Y", "4a", 0, 0, 0], ["Sc", "4b", 0.5, 0.5, 0.5], ["Ag", "8c", 0.25, 0.25, 0.25]], "relaxed_in": "r²SCAN", "starting_structure": "a calculated one from the Alexandria database"}, "values": {"filled_shells": {"Y 4d": {"electrons_per_atom": 2.3, "centre_eV": -2.02, "lower_mark_eV": -5.5, "upper_mark_eV": -0.3}, "Sc 3d": {"electrons_per_atom": 1.7, "centre_eV": -1.58, "lower_mark_eV": -5.1, "upper_mark_eV": -0.2}, "Ag 4d": {"electrons_per_atom": 9.7, "centre_eV": -5.28, "lower_mark_eV": -5.7, "upper_mark_eV": -4.7}}, "states_at_the_fermi_level_per_eV_per_atom": 0.67, "mean_states_per_eV_per_atom_in_ranges_from_the_fermi_level": {"−1.5 to 0 eV": 0.59, "−0.3 to 0 eV": 0.62, "0 to 0.3 eV": 0.7, "0 to 1.5 eV": 1.14}, "shares_at_the_fermi_level_percent": {"Sc 3d": 36, "Y 4d": 31, "Ag 4d": 5, "the rest": 29}, "states_at_the_fermi_level_per_eV_per_atom_of_its_element": {"Y 4d": 0.83, "Sc 3d": 0.97, "Ag 4d": 0.062}}, "ground_state": {"method": "r²SCAN", "program": "our DFT code", "energy_above_hull_meV_per_atom": 18, "magnetic_order": "none"}, "notes_on_the_results": {"notes": ["Within 1.5 eV of the Fermi level the density of states, per eV and atom and averaged over about 0.1 eV, is highest (2.39) at +0.60 eV. It stays above half of that from +0.38 to +0.72 eV. Within 1.5 eV of the Fermi level it is lowest (0.19) at +0.90 eV.", "The remaining notes are on the crystal's structure and ground state.", "Another structure of this formula, one from Alexandria in space group P4/mmm, lies 10 meV per atom below the crystal."]}, "run_times": {"this_property": ["Our DFT code, r²SCAN single point with density of states (4 atoms, 9×9×9 k-mesh, 16×16×16 k-mesh for the density of states): 20 s on 4 vCPUs (Intel Xeon)."]}}